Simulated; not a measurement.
{"series": "Capture at the levels of F_i–H_i in crystalline InGaZnO₄, with Ga and Zn ordered in rows", "what_changes": "the charge", "about": "These values are gathered from the members' own records, and the series may have further members that aren't given here. A pair of members is compared in the methods that have both. The methods disagree on it if two put it in opposite orders, each by more than any stated margin, and it's otherwise too close to tell if one is within that margin. Signs are counted likewise. A percentage is null where the mean size is within the margin. Agreement between methods doesn't show that they're right.", "quantities": [{"quantity": "the level above the valence band, in eV", "methods_and_checks": ["DFT, in supercells of 120 to 224 sites, with the screened hybrid HSE06, r²SCAN with 1/ε∞ of exact exchange (DD-r²SCAN), the middle-range hybrid HISS and plain r²SCAN. Each has its own band edges and its own curves, along the line between the two charges' minima. A small v is a vacancy. HSE06's levels passed their lab check, missing 55 measured ones, mostly in Si, Ge and GaN, by 0.13 eV on average (10% of the gap), while HISS's and r²SCAN's failed it. HSE06's differences within a host missed by 0.14 eV, nearly their own mean size, its only three in oxides were about 0.4 eV too shallow, and no gate oxide or silicon nitride was checked."], "members": [{"member": "(+2/+1)", "note": "Its own record has further notes. The search for starts, in HSE06 or r²SCAN, met a state well under its own lowest F_i–H_i(+2), at this charge or another, in which the host had rearranged further or another defect had formed. That state wasn't taken as a start. The search for starts, in HSE06 or r²SCAN, met a state well under its own lowest F_i–H_i(+1), at this charge or another, in which the host had rearranged further or another defect had formed. That state wasn't taken as a start.", "HSE06": 0.05, "DD-r²SCAN": 0.69, "HISS": 0.55}, {"member": "(+1/0)", "note": "Its own record has further notes. It's outside the gap in r²SCAN. The search for starts, in HSE06 or r²SCAN, met a state well under its own lowest F_i–H_i(+1), at this charge or another, in which the host had rearranged further or another defect had formed. That state wasn't taken as a start.", "HSE06": 0.58, "DD-r²SCAN": 1.16, "HISS": 1.02, "r²SCAN": -0.16}], "agreement": {"margin": 0.03, "all methods": {"on_each_pair's_order": {"disagree": 0}}, "DD-r²SCAN against HSE06": {"on_each_member's_sign": {"disagree": 0}, "on_each_pair's_order": {"disagree": 0}, "mean_difference": 0.61, "mean_absolute_difference_as_percent_of_the_mean_size": 193.7, "mean_absolute_difference_in_changes_between_members_as_percent_of_their_mean_size": 11.3}, "HISS against HSE06": {"on_each_member's_sign": {"disagree": 0}, "on_each_pair's_order": {"disagree": 0}, "mean_difference": 0.47, "mean_absolute_difference_as_percent_of_the_mean_size": 149.2, "mean_absolute_difference_in_changes_between_members_as_percent_of_their_mean_size": 11.3}}}, {"quantity": "the mean of the two charges' relaxation energies, in eV", "methods_and_checks": ["DFT, in supercells of 120 to 224 sites, with the screened hybrid HSE06, r²SCAN with 1/ε∞ of exact exchange (DD-r²SCAN), the middle-range hybrid HISS and plain r²SCAN. Each has its own band edges and its own curves, along the line between the two charges' minima. A small v is a vacancy. These missed their lab check: 20 in HSE06, mostly in GaN, were too large by 0.17 eV on average (53% of their mean), as an offset and not a factor, though changes within a host were good to 28%."], "members": [{"member": "(+2/+1)", "note": "Its own record has further notes. HSE06's, DD-r²SCAN's and HISS's rest on an extended curve.", "HSE06": 1.12, "DD-r²SCAN": 1.25, "HISS": 1.34}, {"member": "(+1/0)", "note": "Its own record has further notes. HSE06's and r²SCAN's rest on an extended curve.", "HSE06": 1.29, "DD-r²SCAN": 1.33, "HISS": 1.4}]}, {"quantity": "the classical barrier to capturing an electron, in eV, where the level is in the gap and the curves give one under 2.5", "methods_and_checks": ["DFT, in supercells of 120 to 224 sites, with the screened hybrid HSE06, r²SCAN with 1/ε∞ of exact exchange (DD-r²SCAN), the middle-range hybrid HISS and plain r²SCAN. Each has its own band edges and its own curves, along the line between the two charges' minima. A small v is a vacancy. These missed their lab check: half of 16 in HSE06 were 0.12 to 2.3 eV where the measured activation energy is under 0.09, so a high one doesn't show that the real capture is slow."], "members": [{"member": "(+2/+1)", "note": "Its own record has further notes. HSE06's, DD-r²SCAN's and HISS's rest on an extended curve."}, {"member": "(+1/0)", "note": "Its own record has further notes."}]}, {"quantity": "the classical barrier to capturing a hole, in eV, where the level is in the gap and the curves give one under 2.5", "methods_and_checks": ["DFT, in supercells of 120 to 224 sites, with the screened hybrid HSE06, r²SCAN with 1/ε∞ of exact exchange (DD-r²SCAN), the middle-range hybrid HISS and plain r²SCAN. Each has its own band edges and its own curves, along the line between the two charges' minima. A small v is a vacancy. These missed their lab check: half of 16 in HSE06 were 0.12 to 2.3 eV where the measured activation energy is under 0.09, so a high one doesn't show that the real capture is slow."], "members": [{"member": "(+2/+1)", "note": "Its own record has further notes. HSE06's and DD-r²SCAN's rest on an extended curve.", "DD-r²SCAN": 0.06}, {"member": "(+1/0)", "note": "Its own record has further notes. HSE06's rests on an extended curve.", "HSE06": 0.08, "DD-r²SCAN": 0.0, "HISS": 0.02}]}]}